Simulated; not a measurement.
{"formula": "Sc2RhPt", "space_group": "P4/mmm", "property": "optical response and colour of a metal", "method": {"name": "r²SCAN", "program": "dft", "known_error": "In our tests on 21 metals, its reflectance near 633 nm missed the measured one by 4 percentage points in the median, but by 19 to 28 in copper, TiN and AuAl₂, and in an earlier test by 38 in VN."}, "notes": ["The spectrum is that of independent particles, without local fields or spin–orbit coupling. The free electrons' damping isn't calculated, but taken as 0.1 eV. The transitions between bands are smeared by 0.1 eV, and their lifetimes, which would smooth peaks and dips, are left out.", "A reflectance is a flat surface's at normal incidence, and the colour is that of its mirror reflection in daylight. They and ε are means over polarisations. The film is free-standing and has that mean ε, and the sunlight is AM1.5G. The sphere is far smaller than the wavelength, and a value for a range is a mean over photon energy. The dip is the lowest clear local minimum from 390 to 750 nm, and its place is only rough.", "The lowest plasmon is taken as the first energy at which ε₁ rises through zero with an ε₂ under 2, or under 5 if that zero is sharp. The strongest peak of energy loss can lie far higher. Over 8 eV ε₁ often grazes zero, so the plasmon can be many eV wide, and another zero could have counted. Its energy hasn't been tested against measurement."], "caution": "The crystal's structure or ground state is in some doubt; see the notes after the results.", "structure": {"cell": {"a": 4.616, "c": 3.219}, "sites": [["Sc", "2e", 0, 0.5, 0.5], ["Rh", "1a", 0, 0, 0], ["Pt", "1c", 0.5, 0.5, 0]], "relaxed_in": "r²SCAN", "starting_structure": "a calculated one from the Alexandria database"}, "values": {"unscreened_plasma_energy_of_free_electrons_eV": 6.38, "least_unscreened_plasma_energy_over_polarisations_eV": 5.76, "polarisation_of_plasmon_and_onset": "across c", "lowest_plasmon_eV": 11.57, "interband_onset_eV": null, "reflectance_percent": {"450 nm": 26, "550 nm": 45, "633 nm": 62, "650 nm": 63}, "permittivity_at_633_nm": {"ε1": -6.8, "ε2": 8.4}, "dip_in_reflectance": {"wavelength_nm": 420, "reflectance_percent": 26}, "interband_ε2": {"0.5 eV": 58, "0.75 eV": 34, "1 eV": 16, "1.25 eV": 9.4, "1.5 eV": 8.6, "2 eV": 7.3, "3 eV": 5.5, "5 eV": 14}, "plasmonic_quality_−ε1/ε2_at_633_nm": 0.81, "colour_CIELAB": {"L*": 73, "a*": 10, "b*": 25, "C*": 27}, "sunlight_absorbed_by_an_opaque_piece_percent": 37, "daylight_through_a_10_nm_film_percent": 54, "width_of_hyperbolic_range_eV": 0.0, "absorption_of_a_small_sphere_in_water_um2_per_um3": {"400 to 700 nm": 27, "700 to 1350 nm": 5.9}, "mean_interband_ε2_from_800_to_2500_nm": 22}, "ground_state": {"method": "r²SCAN", "program": "dft", "energy_above_hull_meV_per_atom": 20, "magnetic_order": "none"}, "notes_on_the_results": {"notes": ["The free electrons' plasma energy is 6.38 eV (6.7 across c and 5.8 along c). The plasmon is given for light polarised across c, where the crystal conducts best. That polarisation's ε₁ first rises through zero at 2.38 eV, but with an ε₂ of 4.6 that is too damped to count as a plasmon. With such a loss a zero counts only if its width is under a fifth of its energy, and this one's width is 0.59 eV. The lowest zero that is sharp, or has little loss, is the plasmon at 11.57 eV.", "Up to 8 eV, the mean ε₂ of the transitions between bands has a local peak of 17 at 4.4 eV. For light polarised across c, the ε₂ of the transitions between bands is already over 1 at 0.3 eV, the lowest energy that is looked at, so no onset is given. A clear window, in which it stays under 1 just above the plasmon, is looked for only where the plasmon lies under 5 eV.", "At 633 nm, depending on the polarisation, it reflects 63% across c and 60% along c, a contrast of 2 points by the unrounded values.", "Between 0.5 and 5 eV, a small sphere of it in water absorbs with its most prominent peak at 2.24 eV, where its cross-section for each volume is 42 μm² per μm³ and ε is −2.3 + 4.8i for the polarisation that absorbs most. The sphere's plasmon needs ε₁ near −3.5 and a small ε₂.", "From 4.61 eV to 4.92 eV, ε₁ is negative for one polarisation and positive for another, and that is the widest of several such stretches. But to count as hyperbolic it has to be larger in size than ε₂ in both, and no such range is 0.05 eV wide. Within that stretch it comes nearest at 4.71 eV, where ε is −0.97 + 16i across c and 0.83 + 14i along c.", "The remaining notes are on the crystal's structure and ground state.", "Another structure of this formula, one from Alexandria in space group P4/mmm too but with its atoms arranged differently, lies 5 meV per atom below the crystal."]}, "run_times": {"this_property": ["r²SCAN single point with independent-particle optics (4 atoms, 882 k-points, 441-point k-mesh for the optics, 72 bands, k·p interpolation between the k-points): 31 s on 4 vCPUs (AMD EPYC)."]}}